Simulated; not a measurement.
{"formula": "TaTe2", "space_group": "R3m", "property": "altermagnetism and spin splitting", "method": {"name": "r²SCAN+rVV10", "program": "dft", "known_error": "Its classing of a given order agreed with a second analysis for all 137 antiferromagnets in our tests, so it is as sure as the calculated order and structure."}, "notes": ["These values belong to the calculated collinear order, which may well not be the real one, and another order would have others.", "The values leave out spin–orbit coupling.", "The remaining notes are on the crystal's structure and ground state.", "r²SCAN+rVV10 can choose the wrong magnetic order, or give one to a crystal that really has none."], "caution": "The crystal's structure or ground state is in some doubt; see the notes after the results.", "structure": {"cell": {"a": 3.687, "c": 21.076}, "sites": [["Ta", "3a", 0, 0, 0], ["Te", "3a", 0, 0, 0.2473], ["Te", "3a", 0, 0, 0.4197]], "relaxed_in": "r²SCAN+rVV10", "starting_structure": "a calculated one from the Alexandria database"}, "values": {"is_altermagnet": false, "largest_spin_moment_within_a_sphere_μB": 0.46}, "ground_state": {"method": "r²SCAN+rVV10", "program": "dft", "energy_above_hull_meV_per_atom": 21, "magnetic_order": "antiferromagnetic"}, "notes_on_the_results": {"notes": ["In the calculated order, spins are parallel out to 3.69 Å, and opposed in all of the Ta–Ta pairs at 6.39 Å and in none at 7.34 Å. That leaves out the Ta atoms with smaller moments. The real crystal's pattern can be another.", "It isn't an altermagnet, since a translation takes one spin's atoms to the other's, which makes the two spins' bands the same at every k-point. None of the orders that were searched is one.", "The remaining notes are on the crystal's structure and ground state.", "The crystal lies 21 meV per atom above another structure of this formula, one from the Materials Project in space group C2/m.", "In its magnetic order, a distortion strains the crystal by up to 0.3% and shifts atoms by up to 0.01 Å, which is averaged out in the structure that is given.", "Calculated moments can open a gap as narrow as this crystal's in one that is really a metal, as r²SCAN's do in TaSe₂, though a real gap may also be wider.", "The moments vanish in a run with spin–orbit coupling, so the magnetic order that is given may exist only without it."]}}